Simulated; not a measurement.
{"film": "amorphous In–Sn–Zn oxide (In:Sn:Zn = 1:1:1)", "defect": "one added H", "method": "Plane-wave PAW DFT in our DFT code, at the one k-point (¼, ¼, ¼) and at the film's own fixed lattice. r²SCAN found the structures, with the middle of a smooth cutoff at 330 eV in the searches and then at 540 eV. HSE06, DD-PBE0 and HISS are single points at those structures, at 510 eV. DD-PBE0 has 1/ε∞ = 0.256 of exact exchange, by the film's calculated ε∞, and HISS is a double range-separated hybrid. An even number of electrons was relaxed without spin, and then tested for a lower magnetic state in r²SCAN, but in the hybrids only at saddles with a narrow gap. \"HSE06, relaxed\" is no single point, but has each structure converged again in HSE06. At each charge DFT relaxed starting structures about the site, and for a full shell that stayed there a learned potential proposed more. The lowest form at the site was taken, which needn't be the lowest in the cell. Where hops were searched, it then settled, step by step, into any lower minimum that it reaches with its electrons kept, either over less than 0.2 eV or, if that minimum is no hop away, by a way no higher than its lowest hop. Values are for the settled form unless they say otherwise. H was searched throughout one sphere, of radius 3.5 Å about an O, so its forms lie at different places. At +1 it's a hydroxyl. At −1 it was searched as H⁻ on metal, and separately as a hydroxyl beside two electrons that metals trap within 4.2 Å of the H, and a level takes the lower of those in each method unless it says otherwise. That second search mostly began by drawing two metals together as the O between them made way, or by making room for a lone pair on any Sn, Sb or Ge. It had no learned potential, hops or settling, so how fast its form arises is unknown, and charge 0 wasn't started from it. A formation energy has the Fermi level at the conduction edge, counts O from ½O₂ and H from ½H₂ at rest, and has Kumagai and Oba's correction for a charge's images. A level (q/q′) is the Fermi level at which those charges tie. Levels are counted from the same method's conduction edge in the perfect cell, with its atoms at rest, so a negative one is in the gap and a positive one in the band. A hop moves an O or H by over 1.5 Å to another site, or changes what an H is bonded to. It keeps any trapped electrons at every minimum and saddle on its way, and in r²SCAN has a barrier back of at least 0.15 eV. Its barrier is r²SCAN's highest saddle over the start, with no zero-point energy or correction for images. Where it has several, those within 0.1 eV of that one were tested too, and some lower ones, as where its prefactor is large. Its rate adds the waiting time over any of them that lengthens the wait by a quarter or more in some method. An untested one may still be the slowest. A rate is along that one way, and counts no time in any minimum but the start. A hop's end may fall further. A single hop may be undone, so these aren't the activation energies of diffusion. Rates are from harmonic transition-state theory with quantum modes and no thermal expansion, times Skodje and Truhlar's tunnelling factor for a parabolic barrier. A prefactor is one saddle's rate divided by exp(−barrier/kT), so it includes the zero-point energy, which the barrier leaves out. Every method's rate has r²SCAN's prefactor, in which any other mode within 15 cm⁻¹ of zero counts as 15. A site that has no such form, as one that traps nothing, has no value. A hop is a site's lowest of its sort in r²SCAN, even where the defect would sooner ionise. A site has no value where none of that sort was converged, and may have none where its search suggests a lower one, so those that have one needn't be typical. Nor has it one in a method in which the hop is shallow, with a filled level at its start or a counted saddle over the conduction edge or within 0.3 eV of it. Two sites of a cell that give the same values, as where they lead to one form, count once. Each quantity is over the sites that have it in all the methods shown, and a method that lacks over a fifth of its sites isn't shown. Sites are grouped by the metals about the vacant site, the hydroxyl's O or the hydride, and for a level about the O that was taken out.", "film's_making": "The film is modelled by 6 cubic and periodic cells of 150 atoms, with no surface and no hydrogen of their own. They're fully oxidised (In at +3, Sn at +4, Zn at +2), so no cation dopes them, and they have no carriers. A learned potential cooled each from a melt, at 30 K/ps from 1,900 to 700 K, at no pressure. Its cations began mixed at random, and cells so small can't show whether they would separate. 1 more of this film's cells was dropped for beginning to crystallise. r²SCAN relaxed the cells to zero pressure, though a cube keeps a shear stress, mostly of 1 to 2 GPa, and aged them: it put a vacancy (neutral, and +2) or a proton at each O, or a hydride beside each metal atom, relaxed, undid that and relaxed again, and kept forms that were over 0.04 eV lower with no O–O or metal–metal bond. A wider search can still find lower ones. A sputtered or ALD film isn't made so, and its structure may differ.", "known_errors": {"levels": "A random sample of defects was repeated, across some tens of amorphous oxides of In or Sn with various other cations. At the same structures, 34 r²SCAN levels differed in VASP by 0.03 eV, and 70 formation energies by 0.05 (root mean squares; 2 and 4% of the gap). From each method's conduction edge, 136 levels lay on average 0.53 eV higher in r²SCAN than in the RPA with G₀W₀'s edge, and 0.38 higher in HSE06 (20 and 14% of G₀W₀'s gap). DD-PBE0's and HISS's differed from the RPA's by 2 and 4% of it (root mean squares), though their gaps are 19 and 23% wider. None of those was a one-electron level, or that of a hydroxyl's own search. At 16 sites in ten oxides with other cations than In, Ga and Zn, about 50% more starts were added to r²SCAN's search for a hydroxyl at −1. Fourteen kept their energy within 0.05 eV. One came out 0.09 eV higher, and one 0.74 lower, which lowers its level by about a third of r²SCAN's gap. The following tests are of the same methods in amorphous In–Ga–Zn oxides. At 34 sites r²SCAN's search was repeated with twice the effort and another seed. Of their 60 forms, 49 kept their energy within 0.05 eV. Seven came out lower, by up to 0.4 eV (about 30% of r²SCAN's gap), and four higher, by up to 0.75. Forms in five compositions were relaxed again in cells eight times as large, in r²SCAN at the lower cutoff and with no new search. Some bare vacancies then gave their electrons to the band, and fell by 0.4 to 1.5 eV (30% of r²SCAN's gap or more), so the small cell can hold forms that a film wouldn't. They were all three neutral ones whose filled level lay within 0.3 eV of the conduction edge, three of 13 from there to 0.7, and seven of nine at +1 within 0.6, but none of 13 deeper forms. With electrons kept at the defect, 39 levels moved by 0.05 eV (root mean square; 4% of that gap), and 81 formation energies by 0.06, but 20 others, in which more than five atoms move over 0.5 Å, by 0.18 (15%). Those tests were made before the hydroxyl was searched at −1. With about twice the starts its energy stayed within 0.05 eV at 17 of 24 sites, fell at six, by up to 0.3 eV (about 25% of r²SCAN's gap), and rose at one, by 0.4. A site then also starts from the whole cell's other minima, which lowered about one in eight, by a median of 0.3 eV and up to 1.2. Others may be missed by as much. In cells eight times as large, 20 forms with two electrons trapped beside one H were relaxed again too. Five of the nine whose filled level lay over r²SCAN's conduction edge or within 0.3 eV of it gave them to the band, but none of 11 deeper ones. With their electrons kept, their levels moved by 0.05 eV (root mean square; 3% of r²SCAN's gap). With the hydroxyl, 13 r²SCAN levels differed in VASP by 0.02 eV (2% of the gap), and 11 lay on average 0.57 eV over the RPA's, HSE06's 0.36 over, DD-PBE0's 0.04 under and HISS's 0.06 over (19, 12, 1 and 2% of G₀W₀'s gap). The correction for images puts its whole charge at the H, which by a model of two point charges lowers its level by about 0.02 eV.", "hops": "A random sample of defects was repeated, across some tens of amorphous oxides of In or Sn with various other cations. At the same structures, 55 r²SCAN barriers differed in VASP by 0.04 eV (root mean square; 5% of their mean). Against the RPA at the same structures, 227 barriers differed by 14% of their mean in r²SCAN, 8% in HSE06, 7% in DD-PBE0 and 18% in HISS (root mean squares). On average r²SCAN's were 7% lower, and HISS's 7% higher. The following tests are of the same methods in amorphous In–Ga–Zn oxides, and not in this film. At 34 sites r²SCAN's search was repeated with twice the effort and another seed. Of their 50 lowest barriers, 37 stayed within 0.05 eV. The rest moved by a median of 24%, and three several-fold, mostly as the defect began in another form. At the full cutoff and with opposite finite differences, 12 hops' r²SCAN prefactors moved by 0.08 of a decade (root mean square; 20%), but the harmonic approximation itself wasn't tested. Converged again in cells eight times as large, in r²SCAN at the lower cutoff, 61 barriers moved by 0.10 eV (root mean square; 12% of their mean), and most where the defect rearranges the film widely. Nine more had saddles whose filled level lay over r²SCAN's conduction edge or within 0.3 eV of it, and at least four of those ionised. Even with their electrons kept at the defect, the nine fell by 25% on average (17% in HSE06 at those structures), and two by over 75%. "}, "lab_check": {"levels": "Nothing that this method gives for defects in this film has been checked against measurements. Against six measured amorphous oxides with Sn or Mg, HSE06's gaps were on average 31% too narrow, and HISS's and DD-PBE0's 12 and 15% off (root mean squares). What follows is of the same method in oxides of In, Ga and Zn alone. We found no measured thermodynamic level or formation energy of this defect in an amorphous film, so those and their trends with composition are unchecked. r²SCAN and HSE06 make H a shallow donor in crystalline ZnO, In₂O₃ and β-Ga₂O₃, as H or muonium is observed to be, while DD-PBE0 and HISS put its (+1/−1) level 0.3 eV under β-Ga₂O₃'s conduction edge. In dense amorphous InGaZnO₄ each method makes the lowest H⁺ stabler than the lowest H⁻ up to the conduction edge, in all eight cells, and in HSE06 no neutral atom was stable at any of 58 sites, as measured carriers and muons imply. A hydroxyl beside two trapped electrons, which was searched after that check, is stabler than the cell's lowest H⁺ at the edge in one of them in DD-PBE0 and HISS, and in none in r²SCAN or HSE06. With no bar set, H⁻'s filled level there (at the 50 or so sites where it stood out from the valence band) was on average 27% shallower in HSE06 than a measured state that grows with H but may be OH's, and 3 to 6% deeper in HISS and DD-PBE0. Five of hydrogen's harmonic wavenumbers in crystalline ZnO and In₂O₃ were 5.3% from measured ones in r²SCAN (root mean square, with the stretches' anharmonicity taken out), which just misses our bar of 5%. HSE06's gap of amorphous InGaZnO₄ is 21% under measured ones, and DD-PBE0's and HISS's are 8 to 9% over.", "hops": "Nothing that this method gives for defects in this film has been checked against measurements. Against six measured amorphous oxides with Sn or Mg, HSE06's gaps were on average 31% too narrow, and HISS's and DD-PBE0's 12 and 15% off (root mean squares). What follows is of the same method in oxides of In, Ga and Zn alone. We found no measurement of single hops in a film, or of H⁻'s, so only H⁺'s long-range diffusion was tested. For H⁺ in crystalline In₂O₃, HSE06's diffusivity at 450 °C was 6 times the measured one, within our bar of 30 times, but its activation energy was 44% (0.21 eV) too high, which misses our bar of 25%. In amorphous InGaZnO₄, HSE06's diffusivity (a geometric mean of eight cells) was off from four measured ones by a factor of 12 (from the logarithms' root mean square), within the bar of 30, being about 12 times too low at 100 °C and 19 times too high at 400. Its activation energy was 54% (0.44 eV) over the slope through those four, which misses the bar of 25%, and the other methods' were 46 to 68% over. The search was widened after the first comparison, in which HSE06 had a factor of 14 and 61%. The four are from one study, by way of a later paper's figure, of films rich in H whose ratio we took to be 1:1:1, and don't lie on one line: deuterium's slope up to 200 °C is 0.89 eV, and H's from 300 °C is 1.29. In crystalline ZnO, where we set no bar as measured slopes disagree, HSE06's diffusivity at 300 °C was about 85 times two measured ones, which traps may lower. Models of films' anneals and transistors' drift that were built on like calculations have missed their tests against measurements."}, "density_g/cm³": 6.49, "sites": "18 in 6 cells, each chosen at random, apart from its cell's others", "mean_gap_eV": {"r²SCAN": 1.02, "HSE06": 2.08, "DD-PBE0": 2.83, "HISS": 3.01, "HSE06, relaxed": 2.16}, "sites_that_trap_no_further_electrons_in_r²SCAN,_which_alone_searched_them": 0, "other_sites_by_their_stable_charge_at_the_conduction_edge,_before_any_hop": {"r²SCAN": {"+1": 18}, "HSE06": {"+1": 18}, "DD-PBE0": {"+1": 18}, "HISS": {"+1": 18}, "HSE06, relaxed": {"+1": 16}}, "sites_whose_lowest_way_out_found_in_r²SCAN_is_to_ionise,_by_charge": {"−1": 6}, "the level (+1/−1) from the conduction edge, in eV": {"sites": 16, "mean": {"r²SCAN": 1.07, "HSE06": 0.89, "DD-PBE0": 0.57, "HISS": 0.51, "HSE06, relaxed": 0.85}, "standard_deviation": {"r²SCAN": 0.2, "HSE06": 0.21, "DD-PBE0": 0.21, "HISS": 0.21, "HSE06, relaxed": 0.21}, "least": {"r²SCAN": 0.69, "HSE06": 0.52, "DD-PBE0": 0.19, "HISS": 0.16, "HSE06, relaxed": 0.46}, "most": {"r²SCAN": 1.41, "HSE06": 1.27, "DD-PBE0": 0.94, "HISS": 0.87, "HSE06, relaxed": 1.21}, "note": "At 6 of those 16 sites it rests on a form that is shallow in r²SCAN, with a filled level over the conduction edge or within 0.3 eV of it, and half or more of such forms ionised in a larger cell of an In–Ga–Zn oxide."}, "the level (+1/−1) from the conduction edge once each charge has made the most downhill of its lowest few hops, if any, in eV": {"sites": 16, "mean": {"r²SCAN": 1.1, "HSE06": 0.92, "DD-PBE0": 0.59, "HISS": 0.54, "HSE06, relaxed": 0.87}, "standard_deviation": {"r²SCAN": 0.21, "HSE06": 0.24, "DD-PBE0": 0.23, "HISS": 0.26, "HSE06, relaxed": 0.23}, "least": {"r²SCAN": 0.69, "HSE06": 0.52, "DD-PBE0": 0.19, "HISS": 0.09, "HSE06, relaxed": 0.46}, "most": {"r²SCAN": 1.43, "HSE06": 1.32, "DD-PBE0": 1.0, "HISS": 1.01, "HSE06, relaxed": 1.25}, "note": "At 6 of those 16 sites it rests on a form that is shallow in r²SCAN, with a filled level over the conduction edge or within 0.3 eV of it, and half or more of such forms ionised in a larger cell of an In–Ga–Zn oxide."}, "the formation energy at charge +1, in eV": {"sites": 18, "mean": {"r²SCAN": -1.22, "HSE06": -1.08, "DD-PBE0": -0.76, "HISS": -0.72, "HSE06, relaxed": -1.03}, "standard_deviation": {"r²SCAN": 0.15, "HSE06": 0.16, "DD-PBE0": 0.16, "HISS": 0.2, "HSE06, relaxed": 0.15}, "least": {"r²SCAN": -1.55, "HSE06": -1.41, "DD-PBE0": -1.09, "HISS": -1.03, "HSE06, relaxed": -1.34}, "most": {"r²SCAN": -1.03, "HSE06": -0.87, "DD-PBE0": -0.55, "HISS": -0.4, "HSE06, relaxed": -0.81}, "HSE06's_mean_by_the_metals": {"In2Sn": "-1.04 at 3 sites", "In2Zn": "-1.17 at 3 sites", "InSnZn": "-1.07 at 4 sites", "InZn2": "-1.10 at 3 sites"}}, "the formation energy at charge −1, in eV": {"sites": 16, "mean": {"r²SCAN": 0.93, "HSE06": 0.72, "DD-PBE0": 0.39, "HISS": 0.33, "HSE06, relaxed": 0.68}, "standard_deviation": {"r²SCAN": 0.42, "HSE06": 0.46, "DD-PBE0": 0.46, "HISS": 0.51, "HSE06, relaxed": 0.46}, "least": {"r²SCAN": 0.04, "HSE06": -0.16, "DD-PBE0": -0.49, "HISS": -0.5, "HSE06, relaxed": -0.2}, "most": {"r²SCAN": 1.58, "HSE06": 1.49, "DD-PBE0": 1.16, "HISS": 1.13, "HSE06, relaxed": 1.42}, "note": "At 6 of those 16 sites it rests on a form that is shallow in r²SCAN, with a filled level over the conduction edge or within 0.3 eV of it, and half or more of such forms ionised in a larger cell of an In–Ga–Zn oxide."}, "the highest filled Kohn–Sham level with over 8% on H, where that is near or over the valence edge, at charge −1, from the conduction edge, in eV": {"sites": 10, "mean": {"r²SCAN": -0.78, "HSE06": -1.65, "DD-PBE0": -2.39, "HISS": -2.48, "HSE06, relaxed": -1.73}, "standard_deviation": {"r²SCAN": 0.17, "HSE06": 0.18, "DD-PBE0": 0.18, "HISS": 0.21, "HSE06, relaxed": 0.17}, "least": {"r²SCAN": -1.02, "HSE06": -1.9, "DD-PBE0": -2.65, "HISS": -2.76, "HSE06, relaxed": -1.96}, "most": {"r²SCAN": -0.58, "HSE06": -1.42, "DD-PBE0": -2.15, "HISS": -2.19, "HSE06, relaxed": -1.47}, "note": "It leaves out any site whose level is buried in the valence band in one of these methods, and so may be too shallow."}, "the trapped electrons' Kohn–Sham level, where it's the highest filled one, at charge −1, from the conduction edge, in eV": {"sites": 16, "mean": {"r²SCAN": -0.14, "HSE06": -0.68, "DD-PBE0": -1.37, "HISS": -1.19, "HSE06, relaxed": -0.84}, "standard_deviation": {"r²SCAN": 0.31, "HSE06": 0.44, "DD-PBE0": 0.47, "HISS": 0.58, "HSE06, relaxed": 0.32}, "least": {"r²SCAN": -0.5, "HSE06": -1.19, "DD-PBE0": -1.91, "HISS": -1.89, "HSE06, relaxed": -1.25}, "most": {"r²SCAN": 0.44, "HSE06": 0.19, "DD-PBE0": -0.42, "HISS": 0.01, "HSE06, relaxed": -0.22}, "note": "It leaves out any site whose level is buried in the valence band in one of these methods, and so may be too shallow. At 9 of those 16 sites it rests on a form that is shallow in r²SCAN, with a filled level over the conduction edge or within 0.3 eV of it, and half or more of such forms ionised in a larger cell of an In–Ga–Zn oxide."}, "the level (+1/−1) from the conduction edge with H⁻ alone at −1, in eV": {"sites": 17, "mean": {"r²SCAN": 1.38, "HSE06": 1.25, "DD-PBE0": 0.92, "HISS": 0.84, "HSE06, relaxed": 1.2}, "standard_deviation": {"r²SCAN": 0.23, "HSE06": 0.23, "DD-PBE0": 0.23, "HISS": 0.27, "HSE06, relaxed": 0.24}, "least": {"r²SCAN": 0.95, "HSE06": 0.8, "DD-PBE0": 0.47, "HISS": 0.37, "HSE06, relaxed": 0.76}, "most": {"r²SCAN": 1.8, "HSE06": 1.72, "DD-PBE0": 1.4, "HISS": 1.47, "HSE06, relaxed": 1.67}}, "the formation energy at charge −1 with H⁻ alone, in eV": {"sites": 17, "mean": {"r²SCAN": 1.56, "HSE06": 1.42, "DD-PBE0": 1.08, "HISS": 0.98, "HSE06, relaxed": 1.37}, "standard_deviation": {"r²SCAN": 0.51, "HSE06": 0.52, "DD-PBE0": 0.53, "HISS": 0.61, "HSE06, relaxed": 0.53}, "least": {"r²SCAN": 0.69, "HSE06": 0.54, "DD-PBE0": 0.2, "HISS": -0.03, "HSE06, relaxed": 0.5}, "most": {"r²SCAN": 2.5, "HSE06": 2.47, "DD-PBE0": 2.15, "HISS": 2.3, "HSE06, relaxed": 2.43}, "HSE06's_mean_by_the_metals": {"InSn": "1.56 at 5 sites", "InZn": "0.86 at 3 sites"}}, "the energy at charge −1 of the hydroxyl beside trapped electrons, over H⁻'s, in eV": {"sites": 16, "mean": {"r²SCAN": -0.54, "HSE06": -0.62, "DD-PBE0": -0.6, "HISS": -0.48, "HSE06, relaxed": -0.63}, "standard_deviation": {"r²SCAN": 0.63, "HSE06": 0.69, "DD-PBE0": 0.7, "HISS": 0.83, "HSE06, relaxed": 0.67}, "least": {"r²SCAN": -1.62, "HSE06": -1.78, "DD-PBE0": -1.77, "HISS": -1.79, "HSE06, relaxed": -1.79}, "most": {"r²SCAN": 0.65, "HSE06": 0.67, "DD-PBE0": 0.74, "HISS": 1.1, "HSE06, relaxed": 0.58}, "note": "At 9 of those 16 sites it rests on a form that is shallow in r²SCAN, with a filled level over the conduction edge or within 0.3 eV of it, and half or more of such forms ionised in a larger cell of an In–Ga–Zn oxide."}, "the barrier of the lowest hop found at charge +1 (the proton moves to another O), in eV": {"sites": 14, "mean": {"r²SCAN": 0.66, "HSE06": 0.69, "DD-PBE0": 0.69, "HISS": 0.75, "HSE06, relaxed": 0.69}, "standard_deviation": {"r²SCAN": 0.26, "HSE06": 0.27, "DD-PBE0": 0.27, "HISS": 0.32, "HSE06, relaxed": 0.26}, "least": {"r²SCAN": 0.25, "HSE06": 0.17, "DD-PBE0": 0.17, "HISS": 0.03, "HSE06, relaxed": 0.22}, "most": {"r²SCAN": 1.19, "HSE06": 1.23, "DD-PBE0": 1.24, "HISS": 1.36, "HSE06, relaxed": 1.23}, "HSE06's_mean_by_the_metals": {"In2Sn": "0.67 at 3 sites", "InSnZn": "0.66 at 4 sites"}}, "log10 of the rate per second of the lowest hop found at charge +1 (the proton moves to another O), at 100 °C": {"sites": 14, "mean": {"r²SCAN": 5.1, "HSE06": 4.8, "DD-PBE0": 4.7, "HISS": 3.9, "HSE06, relaxed": 4.7}, "standard_deviation": {"r²SCAN": 3.5, "HSE06": 3.6, "DD-PBE0": 3.6, "HISS": 4.0, "HSE06, relaxed": 3.5}, "note": "At 1 of the 18 sites the hop is too fast for the theory in some method, and the mean takes its formula's rate all the same, up to kT/h."}, "log10 of the rate per second of the lowest hop found at charge +1 (the proton moves to another O), at 250 °C": {"sites": 14, "mean": {"r²SCAN": 7.3, "HSE06": 7.1, "DD-PBE0": 7.1, "HISS": 6.5, "HSE06, relaxed": 7.1}, "standard_deviation": {"r²SCAN": 2.4, "HSE06": 2.4, "DD-PBE0": 2.4, "HISS": 2.8, "HSE06, relaxed": 2.4}, "note": "At 1 of the 18 sites the hop is too fast for the theory in some method, and the mean takes its formula's rate all the same, up to kT/h."}, "log10 of the rate per second of the lowest hop found at charge +1 (the proton moves to another O), at 400 °C": {"sites": 14, "mean": {"r²SCAN": 8.6, "HSE06": 8.5, "DD-PBE0": 8.4, "HISS": 8.0, "HSE06, relaxed": 8.4}, "standard_deviation": {"r²SCAN": 1.8, "HSE06": 1.8, "DD-PBE0": 1.8, "HISS": 2.1, "HSE06, relaxed": 1.8}, "note": "At 1 of the 18 sites the hop is too fast for the theory in some method, and the mean takes its formula's rate all the same, up to kT/h."}, "the barrier of the lowest hop found at charge −1 (from H on metal to a hydroxyl), in eV": {"sites": 5, "mean": {"HSE06": 0.62, "DD-PBE0": 0.63, "HISS": 0.69, "HSE06, relaxed": 0.62}, "standard_deviation": {"HSE06": 0.27, "DD-PBE0": 0.28, "HISS": 0.31, "HSE06, relaxed": 0.27}, "least": {"HSE06": 0.33, "DD-PBE0": 0.35, "HISS": 0.43, "HSE06, relaxed": 0.35}, "most": {"HSE06": 0.98, "DD-PBE0": 1.0, "HISS": 1.17, "HSE06, relaxed": 1.0}, "note": "In r²SCAN the hop is shallow at 2 of them, where a larger cell would probably lower its barrier."}, "log10 of the rate per second of the lowest hop found at charge −1 (from H on metal to a hydroxyl), at 100 °C": {"sites": 5, "mean": {"HSE06": 5.4, "DD-PBE0": 5.2, "HISS": 4.4, "HSE06, relaxed": 5.3}, "standard_deviation": {"HSE06": 3.2, "DD-PBE0": 3.2, "HISS": 3.4, "HSE06, relaxed": 3.2}}, "log10 of the rate per second of the lowest hop found at charge −1 (from H on metal to a hydroxyl), at 250 °C": {"sites": 5, "mean": {"HSE06": 7.5, "DD-PBE0": 7.4, "HISS": 6.9, "HSE06, relaxed": 7.5}, "standard_deviation": {"HSE06": 2.2, "DD-PBE0": 2.2, "HISS": 2.4, "HSE06, relaxed": 2.2}}, "log10 of the rate per second of the lowest hop found at charge −1 (from H on metal to a hydroxyl), at 400 °C": {"sites": 5, "mean": {"HSE06": 8.8, "DD-PBE0": 8.7, "HISS": 8.2, "HSE06, relaxed": 8.7}, "standard_deviation": {"HSE06": 1.7, "DD-PBE0": 1.7, "HISS": 1.8, "HSE06, relaxed": 1.7}}, "the barrier of the lowest hop found at charge −1 (H moves among the metals), in eV": {"sites": 11, "mean": {"r²SCAN": 0.86, "HSE06": 0.94, "DD-PBE0": 0.95, "HISS": 1.12, "HSE06, relaxed": 0.94}, "standard_deviation": {"r²SCAN": 0.34, "HSE06": 0.31, "DD-PBE0": 0.31, "HISS": 0.33, "HSE06, relaxed": 0.31}, "least": {"r²SCAN": 0.44, "HSE06": 0.56, "DD-PBE0": 0.56, "HISS": 0.67, "HSE06, relaxed": 0.57}, "most": {"r²SCAN": 1.66, "HSE06": 1.69, "DD-PBE0": 1.7, "HISS": 1.86, "HSE06, relaxed": 1.68}, "note": "In r²SCAN the defect would probably ionise first at 5 of them."}, "log10 of the rate per second of the lowest hop found at charge −1 (H moves among the metals), at 100 °C": {"sites": 10, "mean": {"r²SCAN": 2.8, "HSE06": 1.5, "DD-PBE0": 1.4, "HISS": -0.8, "HSE06, relaxed": 1.6}, "standard_deviation": {"r²SCAN": 4.6, "HSE06": 4.1, "DD-PBE0": 4.1, "HISS": 4.3, "HSE06, relaxed": 4.1}}, "log10 of the rate per second of the lowest hop found at charge −1 (H moves among the metals), at 250 °C": {"sites": 10, "mean": {"r²SCAN": 5.8, "HSE06": 5.0, "DD-PBE0": 4.9, "HISS": 3.3, "HSE06, relaxed": 5.0}, "standard_deviation": {"r²SCAN": 3.3, "HSE06": 2.9, "DD-PBE0": 2.9, "HISS": 3.0, "HSE06, relaxed": 2.9}}, "log10 of the rate per second of the lowest hop found at charge −1 (H moves among the metals), at 400 °C": {"sites": 10, "mean": {"r²SCAN": 7.5, "HSE06": 6.9, "DD-PBE0": 6.8, "HISS": 5.6, "HSE06, relaxed": 6.9}, "standard_deviation": {"r²SCAN": 2.6, "HSE06": 2.2, "DD-PBE0": 2.3, "HISS": 2.3, "HSE06, relaxed": 2.2}}}